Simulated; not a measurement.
{"material": "amorphous SiO₂/largely crystalline HfO₂ with an oxide layer of 75% Sn and 25% Tm", "family": "dipole layers between amorphous silica and largely crystalline hafnia", "design": {"dopant": "Sn", "codopant": "Tm", "share": 25}, "added_cations_1e14_per_cm2": {"Sn": 5.44, "Tm": 1.81}, "method": "Learned potentials made this structure. NEP89 quenched the two films, and PET-MAD relaxed them, and then, with every mass set to 25 u, melted the middle of the stack at 5000 K, held it at 3200 K for 4.5 ps, cooled it to 1400 K in 9 ps and then to 100 K, and relaxed it. r²SCAN in our DFT code at 500 eV (PAW, Γ point, dipole correction) then relaxed it for up to 12 steps, towards 0.12 eV/Å. Atoms tagged 0 stayed where the potentials put them, and those tagged 2 moved as one body. The undoped stacks' and crystalline oxides' values were calculated beforehand in our DFT code, with the same PAW files. A threshold shift is the vacuum step of a blank, which is the same stack with a layer of HfO₂, less this stack's. The learned potential is poor for open 4f shells, so it melted Lu in place of Tm, and only the DFT relaxation tells the two apart. There Tm is trivalent, with its 4f electrons held in the core, so their levels are left out of the gap.", "check_against_measurements": "This method missed its check: for six elements, differences between mean shifts were 0.32 V off, where 0.25 was allowed and predicting no change gives 0.44. That supports a large change's direction, and not its size. The other quantities are unchecked. No measured shift was compared for Sn. No measured shift was compared for Tm.", "limits": "There is no silicon channel, gate metal or fixed charge, and the layer was put at the interface by hand. The potentials have no explicit long-range electrostatics. PET-MAD's energies favour large dipoles more than r²SCAN's do, so it probably exaggerates differences between layers. The slab's free faces can set its gap. The melt's height is fixed by an assumed volume for each oxide, which the added thickness mostly repeats.", "note": "This is one small glass. Its step scatters from glass to glass by 0.6 to 1.2 V, depending on the layer, so only the mean of many is a prediction. A state's shares are as our DFT code divides it among the atoms, and another division would give other shares.", "caution": "Some of these results are doubtful; see the notes after them.", "zero_of_the_shifts": "The blank only adds HfO₂ to HfO₂, which should shift nothing, yet its vacuum step lies 0.26 ± 0.05 V from that of the stack with no layer, for an unknown cause. So the zero of these shifts is unsure by about that much, and those from the blank were mostly more negative than the measured ones. This layer's mean shift is negative from the blank and positive from the stack with no layer, so the calculation doesn't show which way it moves a threshold.", "threshold_shift_of_all_cells_V": {"mean": -0.07, "standard_error": 0.075, "cells": 117, "mean_from_the_stack_with_no_layer": 0.19}, "r2SCAN": {"vacuum_step_hafnia_less_silica_eV": -1.878, "slab_gap_eV": 2.604, "highest_filled_state_shares": {"Si": 0.03, "O": 0.95, "Hf": 0.01, "Tm": 0.01, "Sn": 0.0}, "lowest_empty_state_shares": {"Si": 0.01, "O": 0.57, "Hf": 0.05, "Tm": 0.01, "Sn": 0.36}, "threshold_shift_V": 0.046, "largest_force_left_eV_per_angstrom": 0.112, "dopants": {"Sn": {"effective_coordination_number": 5.38, "oxygen_bond_angstrom": 2.066, "share_of_its_oxygens_on_Si": 0.23, "share_of_its_oxygens_on_Hf": 0.69}, "Tm": {"effective_coordination_number": 4.79, "oxygen_bond_angstrom": 2.192, "share_of_its_oxygens_on_Si": 0.64, "share_of_its_oxygens_on_Hf": 0.45}}, "Si_O_Si_bridges": 41, "oxygens_on_one_Si": 14, "O_O_bonds": 0}, "structure_from_the_learned_potentials": {"cell_angstrom": [10.5, 10.5, 29.0], "elements": "Si O O O O Si O Si O O O O O O O O Si O O O O Si Si O Si Si Si Si O O O O O O O O O Si O O O Si Si O O O Si O Si Si Si Si O O Si O O O O O O O Si Si O O Si Si O Si O O Hf O O O Hf O O Hf O Hf Hf Hf O O O Hf Hf Hf O O O O O O O O O O O Hf O Hf Hf O O O Hf Hf O Hf O Hf O O O O O Hf Hf O O O O O Hf O O O O Hf Hf O Hf O O O O O O O Hf Hf O O O O Tm Sn O O O Sn O Tm Sn O Sn O O Sn Sn O O O O", "tags": "11111001100110100000000001110111011111111100100110011011011010110000000121211111112121121212121212212222112111111121222221222111221221112222122211111111111111111111111", "positions_angstrom": [[2.479, 9.602, 10.788], [6.248, 4.581, 11.632], [5.329, 7.39, 14.706], [2.029, 8.112, 10.312], [3.914, 10.223, 10.269], [8.188, 0.898, 6.681], [1.486, 5.811, 5.032], [2.998, 2.803, 13.397], [8.277, 3.462, 10.052], [5.612, 6.841, 7.029], [10.018, 4.666, 8.292], [9.166, 1.554, 11.544], [5.307, 2.967, 16.38], [2.063, 1.444, 7.652], [8.622, 9.131, 10.306], [3.98, 1.221, 5.704], [5.26, 0.381, 6.274], [0.76, 6.857, 7.348], [5.217, 0.581, 7.875], [10.128, 4.132, 5.785], [8.543, 2.496, 7.008], [6.962, 6.324, 7.827], [1.515, 7.2, 5.941], [6.756, 0.891, 5.869], [4.861, 9.972, 8.983], [2.162, 6.6, 10.857], [9.652, 2.589, 10.416], [6.91, 7.126, 15.203], [9.312, 0.175, 5.707], [2.435, 9.479, 12.39], [8.57, 5.756, 11.362], [3.577, 6.396, 11.568], [3.102, 7.544, 6.155], [9.138, 8.492, 12.692], [4.423, 2.692, 12.567], [3.244, 7.227, 18.159], [6.258, 9.466, 9.546], [8.105, 1.237, 12.73], [1.447, 0.057, 9.979], [10.346, 1.792, 9.148], [6.757, 5.539, 9.27], [5.821, 3.462, 12.805], [1.259, 4.335, 5.746], [4.125, 8.691, 8.29], [1.724, 5.68, 9.565], [7.865, 5.227, 6.962], [2.407, 1.551, 6.022], [6.634, 7.96, 11.767], [4.584, 4.155, 15.488], [0.943, 5.465, 8.169], [9.067, 4.085, 7.04], [7.728, 9.165, 8.977], [7.299, 10.424, 12.268], [0.387, 9.993, 7.571], [7.866, 8.99, 11.769], [7.525, 6.477, 13.828], [1.448, 0.438, 5.326], [5.497, 4.476, 14.084], [3.328, 3.293, 14.916], [7.754, 7.709, 8.26], [0.169, 3.621, 11.174], [8.077, 10.421, 8.026], [7.531, 4.835, 10.531], [0.746, 4.521, 12.381], [0.643, 8.482, 5.389], [5.111, 9.277, 5.95], [0.287, 9.986, 5.948], [4.492, 8.036, 6.833], [2.027, 2.975, 5.288], [0.948, 0.635, 8.572], [1.867, 4.512, 7.249], [4.168, 0.226, 14.79], [8.528, 9.715, 22.429], [6.454, 0.621, 16.706], [4.648, 9.708, 23.916], [2.492, 1.204, 17.064], [9.599, 1.074, 19.656], [7.476, 8.526, 15.732], [9.23, 10.119, 16.876], [2.305, 5.536, 18.772], [9.134, 9.699, 20.293], [3.994, 7.63, 16.304], [0.694, 0.954, 23.526], [2.477, 10.159, 18.593], [7.413, 0.966, 22.146], [8.722, 6.267, 20.312], [5.805, 7.745, 17.618], [5.945, 0.961, 23.54], [9.302, 6.59, 13.011], [3.286, 6.199, 22.435], [1.137, 1.003, 19.293], [1.839, 9.701, 23.954], [9.158, 5.012, 17.915], [4.648, 6.203, 23.917], [9.861, 2.092, 17.853], [1.84, 6.198, 23.954], [3.586, 6.12, 20.359], [7.093, 6.215, 23.968], [1.843, 2.7, 23.953], [6.609, 4.342, 18.452], [4.698, 4.459, 21.952], [0.696, 7.952, 23.531], [4.694, 0.956, 21.954], [0.695, 4.451, 23.53], [7.269, 9.46, 17.529], [3.37, 9.452, 20.234], [4.651, 2.711, 23.909], [0.624, 10.32, 15.204], [5.797, 0.851, 20.023], [9.918, 7.895, 19.747], [0.632, 2.832, 15.788], [1.36, 2.7, 17.754], [8.911, 2.837, 20.338], [9.858, 4.592, 19.808], [9.941, 0.966, 21.942], [3.564, 3.963, 18.764], [9.945, 7.96, 21.947], [4.698, 7.951, 21.957], [9.898, 9.715, 23.9], [5.944, 4.461, 23.542], [8.531, 6.215, 22.435], [0.824, 8.798, 18.212], [7.416, 7.963, 22.149], [7.094, 2.712, 23.962], [7.09, 9.712, 23.959], [6.172, 9.371, 19.526], [5.146, 4.482, 19.86], [6.08, 6.373, 19.813], [2.167, 0.951, 22.138], [9.899, 6.209, 23.908], [7.189, 5.894, 16.216], [8.529, 2.716, 22.431], [3.284, 9.702, 22.437], [8.847, 0.923, 14.09], [4.752, 7.886, 19.571], [4.378, 1.068, 18.724], [9.942, 4.463, 21.946], [2.171, 7.95, 22.145], [7.416, 4.468, 22.151], [2.167, 4.451, 22.14], [0.712, 6.322, 19.749], [9.901, 2.711, 23.902], [5.947, 7.958, 23.544], [3.284, 2.703, 22.432], [3.912, 9.505, 17.264], [4.127, 5.522, 16.187], [0.895, 6.138, 11.934], [10.238, 4.736, 13.68], [7.296, 2.669, 17.396], [7.355, 6.192, 18.174], [8.58, 3.199, 15.794], [2.223, 4.054, 12.724], [1.104, 3.76, 19.502], [2.373, 10.23, 14.192], [5.891, 2.759, 20.425], [5.403, 6.593, 12.595], [10.043, 4.689, 15.959], [10.07, 6.824, 15.378], [0.192, 8.609, 16.234], [2.052, 1.532, 13.369], [1.282, 4.81, 17.126], [4.487, 0.978, 16.59], [9.751, 1.352, 15.733], [8.553, 7.862, 18.252], [2.248, 8.334, 15.4], [7.061, 2.478, 12.924], [7.598, 0.977, 18.932]]}, "structure_after_r2SCAN": {"cell_angstrom": [10.5, 10.5, 29.0], "elements": "Si O O O O Si O Si O O O O O O O O Si O O O O Si Si O Si Si Si Si O O O O O O O O O Si O O O Si Si O O O Si O Si Si Si Si O O Si O O O O O O O Si Si O O Si Si O Si O O Hf O O O Hf O O Hf O Hf Hf Hf O O O Hf Hf Hf O O O O O O O O O O O Hf O Hf Hf O O O Hf Hf O Hf O Hf O O O O O Hf Hf O O O O O Hf O O O O Hf Hf O Hf O O O O O O O Hf Hf O O O O Tm Sn O O O Sn O Tm Sn O Sn O O Sn Sn O O O O", "tags": "11111001100110100000000001110111011111111100100110011011011010110000000121211111112121121212121212212222112111111121222221222111221221112222122211111111111111111111111", "positions_angstrom": [[2.482, 9.538, 10.703], [6.384, 4.473, 11.516], [5.538, 7.235, 14.515], [2.071, 8.054, 10.172], [3.904, 10.226, 10.257], [8.188, 0.898, 6.681], [1.486, 5.811, 5.032], [3.138, 2.682, 13.215], [8.32, 3.383, 9.961], [5.612, 6.841, 7.029], [10.018, 4.666, 8.292], [9.239, 1.5, 11.492], [5.541, 2.786, 16.114], [2.063, 1.444, 7.652], [8.692, 9.115, 10.235], [3.98, 1.221, 5.704], [5.26, 0.381, 6.274], [0.76, 6.857, 7.348], [5.217, 0.581, 7.875], [10.128, 4.132, 5.785], [8.543, 2.496, 7.008], [6.962, 6.324, 7.827], [1.515, 7.2, 5.941], [6.756, 0.891, 5.869], [4.861, 9.972, 8.983], [2.238, 6.566, 10.767], [9.687, 2.537, 10.352], [7.122, 6.936, 14.976], [9.312, 0.175, 5.707], [2.431, 9.269, 12.285], [8.725, 5.692, 11.187], [3.661, 6.346, 11.44], [3.102, 7.544, 6.155], [9.217, 8.42, 12.602], [4.547, 2.615, 12.365], [3.456, 7.131, 17.915], [6.264, 9.468, 9.541], [8.165, 1.113, 12.637], [1.431, 0.025, 9.97], [10.342, 1.762, 9.08], [6.778, 5.516, 9.248], [5.945, 3.357, 12.659], [1.259, 4.335, 5.746], [4.125, 8.691, 8.29], [1.768, 5.612, 9.536], [7.865, 5.227, 6.962], [2.407, 1.551, 6.022], [6.744, 7.863, 11.628], [4.755, 3.995, 15.312], [0.943, 5.465, 8.169], [9.067, 4.085, 7.04], [7.731, 9.164, 8.957], [7.328, 10.335, 12.152], [0.387, 9.993, 7.571], [7.949, 8.915, 11.682], [7.678, 6.286, 13.589], [1.448, 0.438, 5.326], [5.613, 4.378, 13.919], [3.49, 3.135, 14.749], [7.754, 7.709, 8.26], [0.26, 3.551, 11.043], [8.077, 10.421, 8.026], [7.639, 4.784, 10.424], [0.868, 4.42, 12.241], [0.643, 8.482, 5.389], [5.111, 9.277, 5.95], [0.287, 9.986, 5.948], [4.492, 8.036, 6.833], [2.027, 2.975, 5.288], [0.948, 0.635, 8.572], [1.867, 4.512, 7.249], [4.42, 0.076, 14.46], [8.858, 9.471, 22.07], [6.729, 0.42, 16.379], [4.977, 9.464, 23.556], [2.755, 0.937, 16.682], [9.89, 0.813, 19.283], [7.742, 8.326, 15.469], [9.485, 9.932, 16.674], [2.615, 5.322, 18.37], [9.433, 9.454, 19.949], [4.197, 7.471, 16.051], [1.024, 0.71, 23.167], [2.764, 9.915, 18.246], [7.743, 0.722, 21.786], [9.027, 6.021, 19.952], [6.05, 7.541, 17.346], [6.275, 0.717, 23.18], [9.472, 6.527, 12.848], [3.615, 5.955, 22.076], [1.432, 0.776, 18.904], [2.168, 9.457, 23.594], [9.453, 4.807, 17.581], [4.978, 5.959, 23.557], [10.135, 1.886, 17.506], [2.17, 5.954, 23.594], [3.889, 5.86, 19.996], [7.423, 5.971, 23.608], [2.173, 2.456, 23.593], [6.915, 4.136, 18.149], [5.028, 4.215, 21.592], [1.026, 7.708, 23.171], [5.024, 0.712, 21.595], [1.025, 4.207, 23.17], [7.528, 9.269, 17.26], [3.685, 9.263, 19.9], [4.981, 2.467, 23.549], [0.785, 10.144, 14.918], [6.06, 0.626, 19.689], [10.232, 7.66, 19.401], [0.879, 2.623, 15.442], [1.658, 2.475, 17.359], [9.248, 2.584, 19.978], [10.178, 4.353, 19.457], [10.27, 0.722, 21.583], [3.867, 3.733, 18.391], [10.275, 7.716, 21.587], [5.028, 7.707, 21.598], [10.228, 9.471, 23.541], [6.274, 4.217, 23.182], [8.861, 5.971, 22.076], [1.072, 8.586, 17.907], [7.746, 7.719, 21.79], [7.424, 2.468, 23.602], [7.42, 9.468, 23.599], [6.469, 9.155, 19.234], [5.429, 4.254, 19.506], [6.376, 6.149, 19.515], [2.497, 0.707, 21.779], [10.229, 5.965, 23.549], [7.408, 5.691, 15.963], [8.859, 2.472, 22.071], [3.614, 9.458, 22.077], [8.895, 0.673, 13.97], [5.043, 7.662, 19.274], [4.65, 0.874, 18.386], [10.272, 4.219, 21.586], [2.501, 7.706, 21.786], [7.745, 4.224, 21.791], [2.497, 4.207, 21.78], [1.018, 6.076, 19.373], [10.231, 2.467, 23.543], [6.276, 7.714, 23.184], [3.613, 2.459, 22.072], [4.243, 9.334, 16.932], [4.296, 5.346, 16.053], [1.014, 6.062, 11.875], [10.344, 4.587, 13.522], [7.561, 2.456, 17.089], [7.656, 5.986, 17.9], [8.829, 3.023, 15.497], [2.335, 3.944, 12.595], [1.42, 3.543, 19.084], [2.577, 10.111, 14.02], [6.194, 2.532, 20.059], [5.535, 6.458, 12.42], [10.287, 4.487, 15.654], [10.28, 6.693, 15.081], [0.366, 8.441, 15.956], [2.234, 1.386, 13.154], [1.55, 4.633, 16.735], [4.78, 0.786, 16.264], [9.976, 1.173, 15.463], [8.846, 7.641, 17.929], [2.44, 8.196, 15.204], [7.153, 2.362, 12.88], [7.876, 0.74, 18.607]]}, "notes_on_the_results": {"known_limit": "Where our DFT code holds a lanthanide's 4f shell in the core, it uses pslibrary's PAW files with an added f projector. That projector was set by agreement with VASP, so a repeat in VASP isn't wholly independent. "}, "run_times": ["melt and quench of 2 cells with the learned potential PET-MAD, 64 runs (167 atoms): 2,134 to 5,450 s each on 4 vCPUs (AMD EPYC, Intel Xeon).", "r²SCAN relaxation in our DFT code, 127 runs (167 atoms): 148 to 1,973 s each on 16 vCPUs (AMD EPYC, Intel Xeon).", "HSE06 single point in our DFT code, 4 runs (167 atoms): 492 to 807 s each on 16 vCPUs (AMD EPYC)."]}